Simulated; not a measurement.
{"formula": "LaYCu2O2Se2", "space_group": "P4mm", "property": "Seebeck coefficient against doping and temperature", "of": {"carriers": "holes"}, "method": {"name": "Boltzmann equation at a constant relaxation time, on HSE06's bands with spin–orbit coupling, as our own script fitted them to its levels and r²SCAN's", "program": "The DFT code and BoltzTraP2 26.3.1", "known_error": "In our only tests with gaps over 1 eV in r²SCAN, on three oxides and TiCoSb, whose gaps reach 2.2 eV, it fell short of all 14 measured coefficients, typically by a third. Our checks add no k-points between the lines that a note describes, so a value can occasionally be off by several times what they show, above all where many bands cross near an edge, as in a supercell."}, "notes": ["Each mass is that of one parabolic band with as many holes and the same conductivity or Seebeck coefficient.", "The values without an axis are for grains of all orientations side by side.", "While one sign of carrier conducts, the coefficient depends on how the relaxation time changes with energy, and not on its length. The second set of values has scattering in proportion to the density of states, which in doped crystals missed measurements by more, nearly always falling short, and sometimes had the wrong sign.", "Doping only moves the Fermi level in the static crystal's bands, which is crude at 10²¹ per cm³. Phonon drag and polarons are left out, and whether the crystal can be so doped or so heated isn't calculated.", "The remaining notes are on the crystal's structure and ground state.", "r²SCAN binds monovalent Cu in oxides too weakly against divalent Cu and the metal, by about 0.1 eV for each Cu atom in our test against measurement. So it makes Cu₂O unstable against CuO and Cu, though the real one is stable.", "r²SCAN puts Cu's and Ag's filled d levels too high, so such a compound's gap is typically 0.6 to 1.1 eV too narrow, and can close."], "values": {"net_doping_per_cm3": [1e+18, 1e+19, 1e+20, 1e+21], "seebeck_coefficient_microvolt_per_K": {"300 K": [481, 290, 142, 56], "600 K": [621, 425, 242, 102], "900 K": [694, 497, 304, 137]}, "seebeck_coefficient_with_scattering_by_density_of_states_microvolt_per_K": {"300 K": [391, 200, 57, 25], "600 K": [512, 316, 141, 51], "900 K": [591, 394, 207, 79]}, "seebeck_coefficient_by_axis_microvolt_per_K": {"a": {"300 K": [482, 292, 145, 58], "600 K": [626, 429, 247, 104], "900 K": [698, 501, 308, 139]}, "c": {"300 K": [472, 279, 120, 18], "600 K": [580, 384, 197, 52], "900 K": [644, 446, 254, 99]}}, "conductivity_over_relaxation_time_1e18_per_ohm_m_s": {"300 K": [0.036, 0.35, 3.0, 22], "600 K": [0.028, 0.27, 2.6, 21], "900 K": [0.024, 0.24, 2.3, 20]}, "conductivity_over_relaxation_time_by_axis_1e18_per_ohm_m_s": {"a": {"300 K": [0.047, 0.46, 4.0, 31], "600 K": [0.038, 0.37, 3.5, 30], "900 K": [0.033, 0.33, 3.2, 28]}, "c": {"300 K": [0.012, 0.12, 0.95, 3.7], "600 K": [0.0077, 0.076, 0.67, 3.3], "900 K": [0.0053, 0.052, 0.49, 2.9]}}, "fermi_level_below_the_valence_band_top_eV": {"300 K": [-0.07, -0.01, 0.07, 0.23], "600 K": [-0.23, -0.11, 0.02, 0.22], "900 K": [-0.41, -0.23, -0.04, 0.19]}, "conductivity_mass_in_electron_masses": {"300 K": [0.79, 0.81, 0.95, 1.3], "600 K": [1.0, 1.0, 1.1, 1.4], "900 K": [1.2, 1.2, 1.2, 1.4]}, "seebeck_mass_in_electron_masses": {"300 K": [0.91, 0.94, 1.2, 1.9], "600 K": [1.3, 1.4, 1.5, 1.8], "900 K": [1.6, 1.6, 1.6, 1.8]}, "highest_power_factor_over_relaxation_time_1e10_W_per_m_K2_s": {"300 K": 7.6, "600 K": 22, "900 K": 37}, "doping_at_that_power_factor_per_cm3": {"300 K": 4e+20, "600 K": 6e+20, "900 K": 9e+20}, "seebeck_coefficient_at_that_power_factor_microvolt_per_K": {"300 K": 83, "600 K": 126, "900 K": 147}, "with_a_coefficient_of_at_least_100_microvolt_per_K": {"highest_power_factor_over_relaxation_time_1e10_W_per_m_K2_s": {"300 K": 7.3}, "doping_at_that_power_factor_per_cm3": {"300 K": 3e+20}, "seebeck_coefficient_at_that_power_factor_microvolt_per_K": {"300 K": 101}}, "gap_of_these_bands_eV": 2.27}, "structure": {"cell": {"a": 3.966, "c": 8.777}, "sites": [["La", "1a", 0, 0, 0], ["Y", "1b", 0.5, 0.5, 0.2681], ["Cu", "2c", 0.5, 0, 0.6329], ["O", "2c", 0.5, 0, 0.1476], ["Se", "1a", 0, 0, 0.461], ["Se", "1b", 0.5, 0.5, 0.8084]], "relaxed_in": "r²SCAN", "starting_structure": "a calculated one from the Open Quantum Materials Database"}, "ground_state": {"method": "r²SCAN", "program": "dft", "energy_above_hull_meV_per_atom": 19, "magnetic_order": "none"}, "notes_on_the_results": {"notes": ["The bands are r²SCAN's, corrected by a fit to HSE06's own levels at 52 k-points. Near the edges the fit misses a point that is left out of it by about 9 meV, on average.", "The bands have a gap of 2.27 eV, against a gap of 1.66 eV in r²SCAN with spin–orbit coupling. HSE06 places f bands only roughly, so these results would be unreliable if the narrow f bands of La lay near a band edge, which this calculation doesn't tell.", "Within 0.3 eV of their top, the valence bands have maxima at Γ (one valley) and at Γ (one valley, 0.14 eV lower).", "The sums count the calculated bands' states within 1.2 eV of the band edges, with BoltzTraP2's limit on the Fermi function's argument (fd._FD_XMAX) set to 60. For the second set, our script finds the mean squared velocity at each energy in bins of 0.005 meV, on up to eight randomly shifted k-meshes.", "BoltzTraP2 interpolated the bands from 287 k-points that symmetry leaves distinct, and misses further points near the edges by about 1 meV. The crystal's lattice planes lie up to 8.8 Å apart, so each k-point near a band edge was put on a line of 12 across the zone, at right angles to those planes. As a check, the sums were repeated with lines of half as many, and with a Fourier series that is smoother from one line to the next, each time with other random shifts. That changes the given tables of Seebeck coefficients and conductivities by 1% or less, with a coefficient's size taken as at least 86 μV/K and at most 500.", "The highest power factor is sought among the dopings of 10¹⁷ to 10²¹ per cm³ that give the coefficient the carriers' own sign, and leave the Fermi level within 0.5 eV of the gap. At 300 K its coefficient is under 100 μV/K in size, so the carriers' own conduction of heat would leave a poor thermoelectric."]}, "run_times": {"this_property": ["r²SCAN+SOC single point with band energies, 3 runs (8 atoms, 64 k-points): from 15 s (bands at 40 k-points) to 24 s (bands at 60 k-points) on 16 vCPUs (AMD EPYC), summing to 58 s.", "r²SCAN+SOC single point with band energies (8 atoms, 64 k-points, bands at 10 k-points): 23 s on 4 vCPUs (AMD EPYC).", "Gaussian-process model of a hybrid's correction to the bands, 4 runs: 2 s each on 4 vCPUs (AMD EPYC), summing to 8 s.", "HSE06+SOC single point with band energies, 3 runs (8 atoms, 36 k-points, light settings): from 87 s (bands at 12 k-points) to 1.7 min (bands at 18 k-points) on 16 vCPUs (AMD EPYC), summing to 4.8 min.", "r²SCAN+SOC single point with band energies, 2 runs (8 atoms, 64 k-points): 16 s (bands at 88 k-points) and 18 s (bands at 89 k-points) on 16 vCPUs (Intel Xeon).", "BoltzTraP2, band interpolation and Boltzmann transport, 3 runs (8 atoms, 14 bands): from 13 s (210 irreducible k-points) to 20 s (287 irreducible k-points) on 4 vCPUs (AMD EPYC), summing to 49 s.", "BoltzTraP2, band interpolation and search for valleys (8 atoms, 14 bands, 116 irreducible k-points): 3 s on 4 vCPUs (AMD EPYC).", "Together these used 1.8 vCPU-hours."]}}